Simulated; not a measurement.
{"formula": "ZnGa2O4", "space_group": "Imma", "property": "self-trapping of a carrier as a small polaron", "of": {"carrier": "electron"}, "method": {"name": "r²SCAN supercell at one k-point, searched from several distortions in PBEsol, with the carrier's self-interaction avoided by taking its energy from an orbital of the distorted, neutral cell and its forces from a run with a twentieth of it", "program": "VASP 6.6.1, with our DFT code for the permittivities", "known_error": "In 34 cases in oxides and halides, of which only three were free holes, it agreed with measurement on whether a carrier traps itself."}, "notes": ["A starting distortion around a single atom was calculated for Ga, and for no other element.", "Only a few of the crystal's bonds and sites were distorted, so a trap elsewhere isn't ruled out.", "The remaining notes are on the crystal's structure and ground state.", "The gap of an oxide of Zn, Cd, In or tetravalent Sn in r²SCAN is often half the real one."], "values": {"trapping_energy_eV": 0.0}, "structure": {"cell": {"a": 5.811, "b": 5.934, "c": 8.328}, "sites": [["Zn", "4c", 0.25, 0.25, 0.25], ["Ga", "4a", 0, 0, 0], ["Ga", "4e", 0, 0.25, 0.6347], ["O", "8h", 0, 0.005, 0.2354], ["O", "8i", 0.2352, 0.25, 0.9979]], "relaxed_in": "r²SCAN", "starting_structure": "a guess, made by putting other elements into another crystal's structure, and relaxing or resizing it with learned potentials"}, "ground_state": {"method": "r²SCAN", "program": "our DFT code", "energy_above_hull_meV_per_atom": 57, "magnetic_order": "none"}, "notes_on_the_results": {"notes": ["The supercell has 84 atoms, and its images lie 10.2 Å apart. In that cell, at one mean-value k-point, away from Γ, VASP relaxed three starting distortions with PBEsol, in which none bound the electron, and then the likeliest of them with r²SCAN. In r²SCAN, at that k-point, the undistorted cell's lowest empty orbital is 49% on O, 42% on Ga and 9% on Zn, counting only what lies within spheres about the atoms, which would miss much of it if it is s-like.", "No self-trapped electron was found. From the likeliest starting structure it spread too far to count as localised in both functionals, even when the forces that it exerts on the atoms were artificially increased. So the trapping energy is given as 0. A large polaron, wider than the cell, isn't ruled out.", "The remaining notes are on the crystal's structure and ground state.", "The crystal lies 57 meV per atom above another structure of this formula, one from the Materials Project in space group Fd-3m."]}, "run_times": {"this_property": ["Our DFT code, r²SCAN single point (14 atoms, 4×4×4 k-mesh): 8 s on 4 vCPUs (AMD EPYC).", "Our DFT code, r²SCAN DFPT Γ-point phonons, permittivity and Born charges with their ground state (14 atoms, 5×5×5 k-mesh, further k-points of its own for the field's response): 43 s on 16 vCPUs (AMD EPYC).", "pydefect, finite-size charge corrections: 2 s on 4 vCPUs (Intel Xeon)."]}}